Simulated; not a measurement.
{"formula": "Sr2Pd4AsP3", "space_group": "P-4m2", "property": "band gap", "method": {"name": "HSE06, without phonons or spin–orbit coupling", "program": "dft", "known_error": "In our tests HSE06 closed several narrow gaps, of up to 0.3 eV, and an optical one of 0.75 eV. A zero can also be false where the real crystal has a lower symmetry."}, "structure": {"cell": {"a": 4.348, "c": 9.824}, "sites": [["Sr", "2g", 0, 0.5, 0.2507], ["Pd", "1a", 0, 0, 0], ["Pd", "1b", 0.5, 0.5, 0], ["Pd", "2g", 0, 0.5, 0.6253], ["As", "1c", 0.5, 0.5, 0.5], ["P", "1d", 0, 0, 0.5], ["P", "2g", 0, 0.5, 0.8718]], "relaxed_in": "r²SCAN", "starting_structure": "a calculated one from the Alexandria database"}, "values": {"band_gap_eV": 0.0}, "ground_state": {"method": "r²SCAN", "program": "dft", "energy_above_hull_meV_per_atom": 60, "band_gap_eV": 0.0, "magnetic_order": "none"}, "run_times": {"this_property": ["HSE06 single point with band energies (10 atoms, 72 k-points, bands at 4 k-points): 26 s on 16 vCPUs (AMD EPYC)."]}}